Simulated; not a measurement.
{"formula": "MnGa2MoO8", "space_group": "Cmmm", "property": "Bader charges", "method": {"name": "r²SCAN+U (U = 1.7 eV on Mn and 2.7 eV on Mo), with Bader's analysis of the density", "program": "our DFT code", "known_error": "In our tests on over 100 crystals, our DFT code's and VASP's mean charges of an element differed by 0.01 e in the median, and by about 0.3 e at most, in perchlorates, where our DFT code's match a calculation with all the electrons."}, "notes": ["Sites are numbered by element in the order of the structure's list, and are given only where an element's atoms differ by 0.05 e or more.", "A Bader charge is not an oxidation state: in a salt it's usually smaller, and in an alloy it also counts how the atoms share the space.", "Our own script averages the atoms' charges, and gives any maximum of the density on a bond between two like atoms of a non-metal or metalloid to those atoms.", "The remaining notes are on the crystal's structure and ground state.", "In our tests on oxides, the gap in r²SCAN with a U missed measured ones by 0.5 eV on average, and was about as often too wide as too narrow.", "r²SCAN+U can choose the wrong magnetic order, or give one to a crystal that really has none."], "structure": {"cell": {"a": 6.314, "b": 6.623, "c": 5.837}, "sites": [["Mn", "2a", 0, 0, 0], ["Ga", "4l", 0, 0.5, 0.2426], ["Mo", "2d", 0, 0, 0.5], ["O", "4g", 0.2971, 0, 0], ["O", "4h", 0.3037, 0, 0.5], ["O", "8n", 0, 0.1879, 0.2527]], "relaxed_in": "r²SCAN+U (U = 1.7 eV on Mn and 2.7 eV on Mo)", "starting_structure": "a calculated one from the Alexandria database"}, "values": {"mean_charges_e": {"Mn": 2.05, "Ga": 2.05, "Mo": 2.97, "O": -1.14}, "charges_of_unlike_sites_e": {"O1": -1.19, "O2": -1.19, "O3": -1.09}, "mean_basin_volumes_Å3": {"Mn": 6.8, "Ga": 6.9, "Mo": 8.3, "O": 11.6}}, "ground_state": {"method": "r²SCAN+U", "program": "our DFT code", "energy_above_hull_meV_per_atom": 58, "magnetic_order": "antiferromagnetic"}, "run_times": {"this_property": ["Our DFT code, r²SCAN+U single point with Bader charges (24 atoms, 144 k-points, spin-polarised): 27 s on 16 vCPUs (AMD EPYC)."]}}